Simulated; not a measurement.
{"formula": "La2MoSiO8", "space_group": "P2_1/c", "property": "effective masses", "method": {"name": "r²SCAN without spin–orbit coupling or phonons, as the bare bands' conductivity masses, averaged over each edge's carriers at 300 K", "program": "The DFT code and BoltzTraP2 26.3.1"}, "notes": ["A carrier's mass is the harmonic mean over directions.", "The distance to the next band is the least at one k-point, among the states within 0.1 eV of the edge.", "A density-of-states mass gives the effective density of states at 300 K, and can lie under the conductivity mass where a band isn't parabolic.", "Values are capped at 50 mₑ. A heavier mass is only rough, and the interpolation's noise can make it far too light.", "Coordinates of k are in the reciprocal axes of the conventional cell.", "The remaining notes are on the crystal's structure and ground state.", "In a wide-gap oxide of Ti, V, Nb, Ta, Mo or W, the gap in r²SCAN is typically 0 to 15% below the measured edge of absorption, by our tests."], "caution": "Some of these results are doubtful; see the notes after them.", "values": {"electron_mass_mₑ": 19, "electron_masses_by_direction_mₑ": {"along c": 12, "along b": 15, "along a": "over 50"}, "electron_density_of_states_mass_mₑ": 14, "effective_density_of_conduction_states_at_300_K_per_cm3": 1.3e+21, "conduction_bottom_at": "near k = (0.03, 0, −0.24)", "distance_to_the_next_conduction_band_eV": 0.0, "hole_mass_mₑ": 5.1, "hole_masses_by_direction_mₑ": {"at 2° from c": 3.4, "along b": 4.3, "at 2° from the normal to the bc plane": 17}, "hole_density_of_states_mass_mₑ": 6.5, "effective_density_of_valence_states_at_300_K_per_cm3": 4.1e+20, "valence_top_at": "near k = (0.03, 0, −0.24)", "distance_to_the_next_valence_band_eV": 0.0}, "structure": {"cell": {"a": 10.349, "b": 11.941, "c": 5.195, "beta": 90.8}, "sites": [["La", "4e", 0.099, 0.1284, 0.0058], ["La", "4e", 0.3361, 0.625, 0.5069], ["Mo", "4e", 0.3787, 0.1296, 0.5006], ["Si", "4e", 0.1268, 0.6165, 0.0102], ["O", "4e", 0.0017, 0.6869, 0.9024], ["O", "4e", 0.0858, 0.5557, 0.2797], ["O", "4e", 0.181, 0.5334, 0.7848], ["O", "4e", 0.2509, 0.6951, 0.0953], ["O", "4e", 0.2577, 0.211, 0.3416], ["O", "4e", 0.3082, 0.0576, 0.7604], ["O", "4e", 0.4513, 0.0439, 0.2629], ["O", "4e", 0.4967, 0.7114, 0.8539]], "relaxed_in": "r²SCAN", "starting_structure": "a calculated one from the Open Quantum Materials Database"}, "ground_state": {"method": "r²SCAN", "program": "dft", "energy_above_hull_meV_per_atom": 0, "magnetic_order": "none"}, "notes_on_the_results": {"notes": ["Electrons, whose edge lies at a point near k = (0.03, 0, −0.24): 11.6 mₑ along c, 14.7 along b and 150 along a, with a harmonic mean of 18.7. Their density-of-states mass, with all bands and valleys, is 14.1 mₑ. At the edge's own wavevector, the next band lies 0.09 eV higher. Among the states within 0.1 eV of the edge, that vertical distance falls to zero."], "on_the_method": {"known_error": "We have no test on bands as narrow as its electrons' and holes', whose masses depend strongly on the functional, and whose real carriers often hop as small polarons."}}, "run_times": {"this_property": ["r²SCAN single point with band energies, 7 runs (48 atoms, 20 k-points): from 13 s (bands at 2 k-points) to 2.5 min (bands at 320 k-points) on 16 vCPUs, summing to 8.7 min.", "BoltzTraP2, band interpolation and Boltzmann transport (48 atoms, 17 bands, 487 irreducible k-points): 17 s on 4 vCPUs (Intel Xeon).", "Together these used 2.3 vCPU-hours."]}}